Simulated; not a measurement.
{"formula": "Ba3SrSb2O9", "space_group": "P-1", "property": "point defect", "of": {"defect": "Sr on Ba's site", "site": ["Ba", "2i", 0.0115, 1.005, 0.2498]}, "method": {"name": "r²SCAN supercell at one k-point, searched from several starting structures in PBEsol, corrected for its size, and set against HSE06's band edges", "program": "VASP 6.6.1, with our DFT code for the band edges and the permittivity, and pydefect 0.10.1 for the correction"}, "notes": ["The remaining notes are on the crystal's structure and ground state.", "The gap in r²SCAN is typically 20 to 30% too narrow, by our tests."], "caution": "Some of these results are doubtful; see the notes after them.", "values": {"host_band_gap_eV": 5.12, "stable_charges": [0, -2], "transition_levels": [{"charges": "0/-2", "above_valence_band_eV": 4.44, "below_conduction_band_eV": 0.68}], "formation_energy_with_fermi_level_at_valence_band_top_eV": {"0": 0.04, "-1": 5.03, "-2": 8.92}, "formation_energy_with_fermi_level_in_mid_gap_eV": 0.04, "growth_for_these_energies": {"favours_the_defect": "most", "chemical_potentials_from_elements_at_0_K_eV": {"Sr": -5.09, "Ba": -5.1}, "in_equilibrium_with": ["solid Sr₆Sb₂O₁₁ (structure by analogy)", "solid Sr₂Sb₂O₇ from the Materials Project"]}, "opposite_growth": {"chemical_potentials_from_elements_at_0_K_eV": {"Sr": -5.25, "Ba": -4.42}, "in_equilibrium_with": ["solid Ba₄Sb₂O₉ (structure by analogy)"], "adds_to_formation_energy_eV": 0.85}}, "structure": {"cell": {"a": 6.114, "b": 6.118, "c": 15.173, "alpha": 90.17, "beta": 91.99, "gamma": 119.79}, "sites": [["Ba", "2i", 0.0115, 1.005, 0.2498], ["Ba", "2i", 0.3087, 0.6465, 0.9067], ["Ba", "2i", 0.3567, 0.6781, 0.5976], ["Sr", "1a", 0, 0, 0], ["Sr", "1b", 0, 0, 0.5], ["Sb", "2i", 0.3087, 0.6493, 0.344], ["Sb", "2i", 0.3591, 0.6874, 0.1562], ["O", "2i", 0.0542, 0.5641, 0.2346], ["O", "2i", 0.0815, 0.327, 0.3939], ["O", "2i", 0.1761, 0.8421, 0.3981], ["O", "2i", 0.1774, 0.3999, 0.0767], ["O", "2i", 0.2756, 0.908, 0.0906], ["O", "2i", 0.3131, 0.1996, 0.891], ["O", "2i", 0.4151, 0.2602, 0.5713], ["O", "2i", 0.4378, 0.486, 0.2544], ["O", "2i", 0.5151, 0.9468, 0.2612]], "relaxed_in": "r²SCAN", "starting_structure": "a measured one from the Crystallography Open Database"}, "ground_state": {"method": "r²SCAN", "program": "our DFT code", "energy_above_hull_meV_per_atom": 0, "magnetic_order": "none"}, "notes_on_the_results": {"notes": ["Charges from +2 to −2 were calculated, in a supercell of 90 atoms whose images lie 10.6 Å apart. There, at one mean-value k-point, away from Γ, VASP relaxed 20 defect structures with PBEsol, and then, with r²SCAN, the best at each charge that the defect held. A relaxation stops, often at its first step in the second functional, once it is predicted to gain under 4 meV more in the first or 8 meV in the second, and that gain is counted. One that runs out of steps may have up to 50 meV left. The size correction (after Kumagai and Oba) uses a static permittivity of 16 to 28 by axis. Of three sites it is on the one that is lowest at a charge of 0, by 0.10 and 0.15 eV in PBEsol. Its other charges were started only there, and on another site its levels may differ.", "Aligned by the mean electrostatic potential, HSE06's valence-band top lies 0.80 eV below r²SCAN's, and its conduction-band bottom 0.24 eV above r²SCAN's, whose gap is 4.09 eV with the supercell's settings. These values leave out spin–orbit coupling, which hardly changes the ground state's gap. Unless it is said below, a deep level stays put while those edges move, so its depth changes by that edge's shift.", "The level (0/−2) takes more than one electron at once (negative U), and there the charge −1 lies 0.55 eV higher.", "At a charge of 0, it has 8 O at 2.56 to 3.31 Å, where Ba had 8 O at 2.70 to 3.27 Å. At a charge of −2, it has 7 O at 2.54 to 3.02 Å, where Ba had 8 O at 2.70 to 3.27 Å (of which 3 O are now 3.40 to 3.86 Å away), and lies 0.7 Å off the site, and one O atom has moved 0.9 Å off its site. At a charge of +1 the defect has the localised hole. It is shared by two O, which close from 2.60 to 2.27 Å and hold 47% and 45% of its orbital.", "At a charge of +2 it or the atoms near it can rearrange, but the best such structure that was found misses being stable by 0.03 eV where it comes nearest: it has 8 O at 2.54 to 2.78 Å, where Ba had 8 O at 2.70 to 3.27 Å, and lies 0.4 Å off the site, and one O atom has moved 1.1 Å towards the defect's site, and two O have formed a bond of 1.55 Å.", "The following capture's numbers are only for information, and aren't settled, since the energy of one of its two charges isn't. At a charge of +1 the defect can capture an electron from the conduction-band bottom, which frees 4.12 eV. The atoms then move, by 6.6 amu^½ Å in mass-weighted distance, and give 1.59 eV to phonons, so the emission peaks at 2.53 eV. Of that relaxation, 0.39 eV is the correction for the cell's size, mostly for the ions' polarisation beyond it. The motion and its forces are only those within the cell. By the forces that set off that motion, the phonons' mean energy is 53 meV, and so the Huang–Rhys factor is 30. That makes the band 0.68 eV wide at half its height in the cold, and 0.78 eV at 300 K. The two states' parabolas cross 1.0 eV up, which is the classical barrier to capture without light. Any error in HSE06's gap passes into these energies.", "A hole traps itself beside it by 1.00 eV, and in the perfect crystal by 0.89 eV, so the defect hardly binds it, and the energy and levels at a charge of +1 aren't counted.", "These numbers aren't settled, and are only for information. With the Fermi level at the valence-band top, the formation energy came out at −0.94 eV at a charge of +2 and −0.96 eV at +1. A localised carrier's energy is from an orbital of the distorted cell without it, and moves with its band edge from r²SCAN to HSE06. Counted from the valence-band top, the runs put the level (+1/0) at 1.00 eV.", "O₂ is taken as no richer than at 1000 K and 1 bar, and all else is at 0 K. With the Fermi level less than 0.67 eV below the conduction-band bottom its energy is below zero, so it would form until it had pushed the Fermi level back.", "By this method, the last electron at a charge of −2 is bound hardly more deeply, if at all, than one that traps itself in the perfect crystal, which gains 0.75 eV with its self-interaction avoided. So it may belong or pass to the host, and that charge may not be stable. An electron that might trap itself beside it wasn't sought. This Sr has its usual valence at a charge of 0, so at −2 the last electrons may be trapped on the host's atoms beside it. Only the nearest neighbours are listed, so longer bonds may be left out. HSE06 often makes so wide a gap too narrow, by a few tenths of an eV or, in the widest, by over 2 eV, so levels may lie further from one edge or both than is given, and one just inside the true gap may be missed. The edges' error also passes into the formation energies of charged states, and of those with a shallow or localised carrier."], "on_the_method": {"known_error": "This sort of defect wasn't checked systematically, but donors' levels deeper than 0.1 eV were 0.4 eV from measured ones on average, and anion vacancies' 0.6 eV; formation energies were 0.5 eV off for Schottky and Frenkel pairs, nearly all in halides, and a like calculation of neutral oxygen vacancies was 0.8 eV off."}}, "run_times": {"this_property": ["Our DFT code, r²SCAN single point (30 atoms, 24 k-points): 8 s on 16 vCPUs (Intel Xeon).", "Our DFT code, HSE06 single point with band energies (30 atoms, 12 k-points, bands at 4 k-points): 5.0 min on 16 vCPUs (Intel Xeon).", "Our DFT code, r²SCAN single point with band energies (30 atoms, 50 k-points, bands at 4 k-points): 22 s on 16 vCPUs (Intel Xeon).", "Our DFT code, r²SCAN DFPT Γ-point phonons, permittivity and Born charges with their ground state (30 atoms, 24 k-points, further k-points of its own for the field's response): 2.7 min on 16 vCPUs (AMD EPYC).", "pydefect, finite-size charge corrections, 27 runs: 2 to 7 s each on 4 vCPUs, summing to 69 s.", "Its runs, timed or not, include those on the perfect crystal, and any on an element, but not those behind its hull of competing phases."]}}